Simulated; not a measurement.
{"material": "HfO2 with La on 6.25% of the cation sites and compensating vacancies on 1.56% of the O sites, as a (111) film at -3% biaxial strain", "wanted": "its permittivity, stiffness and piezoelectric constants", "series": ["Fluorite oxides with 2 La on cation sites and 1 anion vacancy, in a cell of 32 formula units, as a (111) film at -3% strain: the host changes", "HfO2 with 2 X on cation sites and 1 anion vacancy, in a cell of 32 formula units, as a (111) film at -3% strain: the element X changes", "HfO2 with 2 La on cation sites and 1 anion vacancy, in a cell of 32 formula units, as a (111) film: the strain changes"], "method": "Plane-wave PAW DFT in our DFT code, at 0 K, in a neutral periodic cell of 32 formula units, Hf30La2O63, with a smooth cutoff centred at 570 eV (510 in HSE06). Structures were searched with the learned potential PET-MAD, and relaxed on the forces of r²SCAN+rVV10. The cations are in one fixed quasi-random arrangement. Vacancies and guest anions are on the lowest sites that a search of each stress-free phase found. The search for the tetragonal phase leans against forms in which Hf and Zr lose their eighth bond, so such a form can lie lower. The film is a bulk cell with no surfaces, whose plane is held at this strain from the same composition's stress-free polar phase (positive is tensile). It can stretch and shear out of that plane. The other phases are clamped to that plane, each in the lowest of the orientations that fit it best. One that wasn't found may last in an orientation that fits less well. Values in r²SCAN, PBEsol and LDA are each relaxed again in that functional, on its own lattice. Gaps are between the last filled and the first empty level on four k-points that include Γ, after a search for lower electronic states, and HSE06's are on the r²SCAN+rVV10 structures. Optical permittivities and Born charges are by perturbation theory, on k-points that our DFT code refines. The ions' harmonic response, the stiffness and the Berry phases are by finite differences on the k-point (¼, ¼, ¼).", "definitions": "Permittivities are relative and at fixed strain, stiffnesses are at fixed field, and piezoelectric constants are the proper ones. All are those of one domain, with no part from moving walls, hopping defects or a change of phase. Axes 1, 2 and 3 are x, y and z, which lie along or near each cell's a, b and c. In the polar phase a is the long axis, and c points along the polarisation as counted from the fluorite structure. The tetragonal phase has a cell like the fluorite's, and its fourfold axis is that of its largest shift, which is usually a. d33f is along the normal of the film, with the plane across it clamped. A mean is a third of the trace. Stiffnesses are the slopes of the stress in the strained state, and C13 is that of σ3. The effective polar frequency is that at which one vibration with all the Born charges' strength would give the ions' part of the permittivity. The shifts are means along axis 3, for a field or a strain along it, and linearity is tested only there. Coordinations are Hoppe's effective ones.", "known_errors": ["Mean errors of r²SCAN+rVV10 against measurements at room temperature, with marks that were set beforehand: monoclinic and polar fluorites' static permittivity, 17% on 4 values (mark 25%); bulk yttria-stabilised zirconia's static permittivity, 21% on 4 values (mark 20%) and 44% on 1 change with doping, which misses; doped tetragonal and cubic films' static permittivity, 41% on 6 values (mark 25%), which misses; yttria-stabilised zirconia's optical permittivity, 9% on 1 value (mark 10%).", "For HfO2 and its alloys alone, the sizes were off by these amounts: static permittivity −31 to +145% (8 values).", "For ZrO2 and its alloys alone, the sizes were off by these amounts: static permittivity −11 to +27% (6 values); optical permittivity +9% (1 value).", "Laboratories differ by up to about half on these permittivities. Stiffnesses, piezoelectric constants, strained films and uncompensated vacancies weren't checked against measurements.", "Against denser k-meshes, in one or two doped cells, the semilocal permittivities, stiffnesses and e33 moved by 0.2% at most, and the shears' e by under 2%, but the one k-point splits tetragonal HfO2's two equal principal values by up to 6%.", "In 16 polar cells VASP, along our DFT code's patterns of shifts, differed on average by 2.9% in the ions' part of ε33, 3.7% in e33 and 0.6% in C33.", "In 3 doped hafnias, the standard deviation between two or three quasi-random arrangements was 0 to 2% in the monoclinic phase's mean static permittivity, 1 to 5% in the polar one's, 18 to 39% in the tetragonal one's and 7 to 43% in e33.", "In 5 doped zirconias, the standard deviation between two or three quasi-random arrangements was 0 to 1% in the monoclinic phase's mean static permittivity, 1 to 10% in the polar one's, 2 to 7% in the tetragonal one's and 3 to 32% in e33."], "doubts": ["Some of these results are doubtful; see the notes after them."], "phases": {"polar orthorhombic (Pca2₁)": {"mean_static_permittivity": {"r²SCAN+rVV10": 21.6, "r²SCAN": 22.3, "PBEsol": 23.3, "LDA": 22.7}, "static_permittivity_normal_to_the_film": {"r²SCAN+rVV10": 24.1, "r²SCAN": 25.1, "PBEsol": 25.9, "LDA": 24.5}, "static_permittivity_11_22_33": {"r²SCAN+rVV10": [19.0, 21.9, 24.0], "r²SCAN": [19.2, 22.9, 24.7], "PBEsol": [20.1, 24.0, 25.8], "LDA": [19.6, 23.1, 25.3]}, "mean_optical_permittivity": {"r²SCAN+rVV10": 4.72, "r²SCAN": 4.68, "PBEsol": 5.11, "LDA": 5.14}, "e33_C_per_m2": {"r²SCAN+rVV10": -1.94, "r²SCAN": -1.6, "PBEsol": -1.77, "LDA": -2.15}, "e31_C_per_m2": {"r²SCAN+rVV10": -1.1, "r²SCAN": -1.3, "PBEsol": -0.97, "LDA": -0.7}, "e32_C_per_m2": {"r²SCAN+rVV10": -1.78, "r²SCAN": -1.69, "PBEsol": -1.67, "LDA": -1.75}, "e15_C_per_m2": {"r²SCAN+rVV10": -0.09, "r²SCAN": -0.1, "PBEsol": 0.02, "LDA": 0.1}, "e24_C_per_m2": {"r²SCAN+rVV10": 0.73, "r²SCAN": 0.75, "PBEsol": 0.82, "LDA": 0.89}, "d33f_pm_per_V": {"r²SCAN+rVV10": -6.91, "r²SCAN": -7.45, "PBEsol": -6.51, "LDA": -6.08}, "C11_C22_C33_GPa": {"r²SCAN+rVV10": [419, 388, 393], "r²SCAN": [396, 394, 404], "PBEsol": [396, 380, 385], "LDA": [429, 392, 392]}, "C23_C13_C12_GPa": {"r²SCAN+rVV10": [135, 143, 172], "r²SCAN": [140, 135, 161], "PBEsol": [137, 142, 168], "LDA": [142, 159, 185]}, "C44_C55_C66_GPa": {"r²SCAN+rVV10": [90, 84, 121], "r²SCAN": [87, 77, 114], "PBEsol": [81, 75, 111], "LDA": [85, 82, 120]}, "gap_eV": {"r²SCAN+rVV10": 4.12, "r²SCAN": 4.21, "PBEsol": 3.69, "LDA": 3.63, "HSE06": 5.23}, "lattice_constants_A": {"r²SCAN+rVV10": [5.198, 5.001, 5.065], "r²SCAN": [5.216, 5.018, 5.084], "PBEsol": [5.194, 5.006, 5.068], "LDA": [5.147, 4.963, 5.023]}, "what_explains_them_in_r²SCAN+rVV10": {"angles_deg": [87.3, 87.6, 87.8], "volume_per_cation_site_A3": 32.83, "density_g_per_cm3": 10.496, "by_element": {"La": {"coordination": 6.9, "bond_A": 2.387, "bader_charge_e": 2.14, "mean_born_charge_e": 4.32, "shift_against_O_pm_per_MV_per_cm": 0.75, "shift_against_O_pm_per_percent_of_strain": -1.8}, "Hf": {"coordination": 6.6, "bond_A": 2.107, "bader_charge_e": 2.72, "mean_born_charge_e": 5.18, "shift_against_O_pm_per_MV_per_cm": 0.82, "shift_against_O_pm_per_percent_of_strain": -1.32}, "O": {"coordination": 3.3, "bond_A": 2.111, "bader_charge_e": -1.36, "mean_born_charge_e": -2.6}}, "mean_stress_in_the_plane_GPa": -12.2, "anions'_mean_polar_shift_A": 0.278, "vacancies'_and_guest_anions'_sites": [{"what": "anion vacancy", "bonded_sites": ["Hf", "Hf", "La"], "nearest_dopant_A": 2.0}], "effective_polar_frequency_per_cm": 304, "ions'_part_of_the_permittivity_33": {"linear": 19.3, "between fields of ±1 MV/cm": 19.3}, "with_the_ions_clamped": {"e33_C_per_m2": 0.6, "C33_GPa": 478}, "ions'_part_of_e33_C_per_m2": {"linear": -2.54, "between strains of ±0.5%": -2.54}}}, "tetragonal (P4₂/nmc)": {"orientation": "It has its fourfold axis at about 55° to the film's normal.", "mean_static_permittivity": {"r²SCAN+rVV10": 32.6, "r²SCAN": 33.1, "PBEsol": 34.7, "LDA": 35.8}, "static_permittivity_normal_to_the_film": {"r²SCAN+rVV10": 41.9, "r²SCAN": 40.9, "PBEsol": 44.7, "LDA": 50.3}, "static_permittivity's_principal_values": {"r²SCAN+rVV10": [25.7, 26.1, 46.0], "r²SCAN": [26.3, 28.5, 44.5], "PBEsol": [27.0, 28.0, 49.0], "LDA": [25.1, 25.7, 56.6]}, "mean_optical_permittivity": {"r²SCAN+rVV10": 4.74, "r²SCAN": 4.71, "PBEsol": 5.14, "LDA": 5.17}, "gap_eV": {"r²SCAN+rVV10": 4.74, "r²SCAN": 4.76, "PBEsol": 4.22, "LDA": 4.19, "HSE06": 5.91}, "lattice_constants_A": {"r²SCAN+rVV10": [5.145, 5.076, 5.103], "r²SCAN": [5.164, 5.091, 5.12], "PBEsol": [5.14, 5.076, 5.101], "LDA": [5.091, 5.031, 5.051]}, "share_of_Hf_and_Zr_with_eight_bonds_of_those_that_vacancies_allow": {"r²SCAN+rVV10": 0.5, "r²SCAN": 0.5, "PBEsol": 0.5, "LDA": 0.5}, "what_explains_them_in_r²SCAN+rVV10": {"angles_deg": [86.1, 87.7, 87.5], "volume_per_cation_site_A3": 33.19, "density_g_per_cm3": 10.381, "by_element": {"La": {"coordination": 8.0, "bond_A": 2.438, "bader_charge_e": 2.14, "mean_born_charge_e": 4.21, "shift_against_O_pm_per_MV_per_cm": 0.67}, "Hf": {"coordination": 6.7, "bond_A": 2.129, "bader_charge_e": 2.73, "mean_born_charge_e": 5.23, "shift_against_O_pm_per_MV_per_cm": 1.07}, "O": {"coordination": 3.4, "bond_A": 2.139, "bader_charge_e": -1.37, "mean_born_charge_e": -2.63}}, "mean_stress_in_the_plane_GPa": -5.0, "anions'_mean_tetragonal_shift_along_a_b_c_A": [0.2, 0.01, 0.13], "vacancies'_and_guest_anions'_sites": [{"what": "anion vacancy", "bonded_sites": ["Hf", "Hf", "Hf", "Hf"], "nearest_dopant_A": 4.3}], "effective_polar_frequency_per_cm": 235, "ions'_part_of_the_permittivity_33": {"linear": 25.5, "between fields of ±1 MV/cm": 25.8}}}, "monoclinic (P2₁/c)": {"orientation": "It has its long axis (when stress-free) at about 55° to the film's normal, its twofold axis at about 55° to the film's normal and the normal within its acute angle.", "mean_static_permittivity": {"r²SCAN+rVV10": 18.7, "PBEsol": 20.0, "LDA": 18.7}, "static_permittivity_normal_to_the_film": {"r²SCAN+rVV10": 20.0, "PBEsol": 21.7, "LDA": 19.9}, "static_permittivity's_principal_values": {"r²SCAN+rVV10": [14.3, 19.4, 22.2], "PBEsol": [15.0, 20.4, 24.6], "LDA": [14.5, 19.3, 22.2]}, "mean_optical_permittivity": {"r²SCAN+rVV10": 4.62, "PBEsol": 4.97, "LDA": 5.04}, "gap_eV": {"r²SCAN+rVV10": 3.88, "PBEsol": 3.42, "LDA": 3.36, "HSE06": 4.95}, "lattice_constants_A": {"r²SCAN+rVV10": [5.087, 5.116, 5.272], "PBEsol": [5.072, 5.133, 5.302], "LDA": [5.041, 5.073, 5.215]}, "no_value": {"r²SCAN": "It relaxed to a structure nearer to the tetragonal phase. It ended 0.35 Å rms from the pure tetragonal phase, with 1 atom over 0.7 Å from its sites, and 38% of the way to the monoclinic phase."}, "what_explains_them_in_r²SCAN+rVV10": {"angles_deg": [84.0, 86.6, 87.7], "volume_per_cation_site_A3": 34.03, "density_g_per_cm3": 10.127, "by_element": {"La": {"coordination": 6.2, "bond_A": 2.35, "bader_charge_e": 2.13, "mean_born_charge_e": 4.32, "shift_against_O_pm_per_MV_per_cm": 0.68}, "Hf": {"coordination": 6.4, "bond_A": 2.108, "bader_charge_e": 2.71, "mean_born_charge_e": 5.14, "shift_against_O_pm_per_MV_per_cm": 0.48}, "O": {"coordination": 3.3, "bond_A": 2.115, "bader_charge_e": -1.36, "mean_born_charge_e": -2.58}}, "mean_stress_in_the_plane_GPa": -7.9, "vacancies'_and_guest_anions'_sites": [{"what": "anion vacancy", "bonded_sites": ["Hf", "Hf", "La"], "nearest_dopant_A": 2.0}], "effective_polar_frequency_per_cm": 330, "ions'_part_of_the_permittivity_33": {"linear": 11.7, "between fields of ±1 MV/cm": 11.7}}}}, "changes": {"from": "HfO2 with La on 6.25% of the cation sites and compensating vacancies on 1.56% of the O sites, as a (111) film at 0% biaxial strain", "the polar phase's static permittivity normal to the film": {"r²SCAN+rVV10": 1.9, "r²SCAN": 2.1, "PBEsol": 2.4, "LDA": 2.3, "methods_agree_on_the_sign": "yes"}, "the polar phase's e33, in C/m²": {"r²SCAN+rVV10": -0.53, "r²SCAN": -0.3, "PBEsol": -0.42, "LDA": -0.66, "methods_agree_on_the_sign": "yes"}, "the polar phase's d33 with its plane clamped, in pm/V": {"r²SCAN+rVV10": -3.82, "r²SCAN": -3.94, "PBEsol": -3.61, "LDA": -3.71, "methods_agree_on_the_sign": "yes"}, "the tetragonal phase's static permittivity normal to the film, with its fourfold axis at about 55° to the film's normal": {"r²SCAN+rVV10": 8.8, "r²SCAN": 7.0, "PBEsol": 8.2, "LDA": 16.2, "methods_agree_on_the_sign": "yes", "note": "In at least one method the other case's tetragonal cell is far from its pure phase."}}, "r²SCAN+rVV10_structure_of_the_polar_phase": {"cell_A": [[10.391, 0.214, 0.251], [0.18, 9.998, 0.251], [0.18, 0.214, 10.126]], "fractional_positions": {"La": "0.9966 0.0058 0.9924; 0.7467 0.5080 0.7554", "Hf": "0.9839 0.9909 0.5006; 0.0216 0.7520 0.7493; 0.0208 0.7562 0.2502; 0.9897 0.4904 0.0009; 0.9823 0.4897 0.4953; 0.0078 0.2553 0.7458; 0.0204 0.2612 0.2571; 0.7640 0.9793 0.7456; 0.7676 0.9921 0.2560; 0.7415 0.7686 0.0221; 0.7346 0.7616 0.4931; 0.7670 0.4893 0.2477; 0.7308 0.2553 0.0046; 0.7322 0.2572 0.5005; 0.4901 0.9953 0.9961; 0.4830 0.9970 0.4959; 0.5056 0.7702 0.7411; 0.5172 0.7591 0.2518; 0.4937 0.4932 0.0085; 0.4848 0.4888 0.5020; 0.5125 0.2533 0.7536; 0.5173 0.2570 0.2541; 0.2601 0.9879 0.7484; 0.2667 0.9888 0.2457; 0.2390 0.7539 0.9983; 0.2326 0.7575 0.4967; 0.2506 0.4768 0.7398; 0.2691 0.4888 0.2511; 0.2379 0.2652 0.0039; 0.2324 0.2545 0.4964", "O": "0.8628 0.8360 0.8708; 0.8828 0.8417 0.6239; 0.8745 0.8538 0.3773; 0.8759 0.8432 0.1356; 0.9482 0.5815 0.8170; 0.8219 0.5923 0.5491; 0.9378 0.5823 0.3054; 0.8119 0.5815 0.0511; 0.8722 0.3328 0.8815; 0.8775 0.3493 0.6205; 0.8678 0.3549 0.3770; 0.8863 0.3550 0.1291; 0.9266 0.0776 0.7786; 0.8066 0.0773 0.5582; 0.9346 0.0889 0.3169; 0.8070 0.0907 0.0823; 0.6206 0.8618 0.8746; 0.6295 0.8913 0.6247; 0.6163 0.8938 0.3747; 0.6319 0.9034 0.1287; 0.5752 0.6525 0.5771; 0.6906 0.6652 0.3151; 0.5761 0.6566 0.0808; 0.6060 0.3673 0.8860; 0.6218 0.3828 0.6238; 0.6205 0.3968 0.3741; 0.6351 0.3929 0.1289; 0.6715 0.1341 0.8351; 0.5621 0.1546 0.5726; 0.6811 0.1597 0.3265; 0.5596 0.1581 0.0775; 0.3694 0.8541 0.8719; 0.3774 0.8533 0.6173; 0.3678 0.8538 0.3720; 0.3918 0.8539 0.1197; 0.5127 0.5956 0.8320; 0.3254 0.5923 0.5789; 0.4348 0.5888 0.3223; 0.3265 0.5897 0.0732; 0.3660 0.3714 0.8715; 0.3761 0.3467 0.6245; 0.3719 0.3549 0.3779; 0.3831 0.3494 0.1265; 0.4243 0.0858 0.8159; 0.3134 0.0872 0.5708; 0.4314 0.0883 0.3189; 0.3192 0.0868 0.0649; 0.1272 0.8743 0.8620; 0.1321 0.8923 0.6196; 0.1174 0.8935 0.3724; 0.1473 0.8812 0.1298; 0.2048 0.6478 0.8225; 0.0727 0.6500 0.5724; 0.1855 0.6557 0.3250; 0.0661 0.6611 0.0644; 0.1150 0.3842 0.8737; 0.1269 0.3875 0.6224; 0.1212 0.3943 0.3732; 0.1390 0.4064 0.1251; 0.1697 0.1471 0.8319; 0.0626 0.1602 0.5600; 0.1895 0.1588 0.3230; 0.0813 0.1761 0.0886"}}, "notes_on_the_results": {"doubts": ["In every method the tetragonal cell has distorted with the cell's own period, and only 50% of the Hf and Zr that could have eight bonds keep them. That can halve its permittivity."]}, "run_times": ["one phase's search with PET-MAD, and its r²SCAN+rVV10 relaxations in our DFT code, 3 runs (95 atoms): 858 to 1,391 s each on 4 vCPUs (AMD EPYC).", "one phase's search with PET-MAD, and its r²SCAN+rVV10 relaxations in our DFT code, 3 runs (95 atoms): 836 to 1,743 s each on 8 vCPUs (AMD EPYC).", "one phase's r²SCAN+rVV10 relaxations in our DFT code as a clamped film, with starts and steps from PET-MAD, 3 runs (95 atoms): 140 to 430 s each on 8 vCPUs (AMD EPYC).", "r²SCAN+rVV10 relaxations and responses to fields and strains, for 3 phases, in our DFT code (95 atoms): 11,346 s on 16 vCPUs (Intel Xeon Platinum 8259CL).", "the phases relaxed again in r²SCAN, in our DFT code, with steps from PET-MAD (95 atoms): 502 s on 8 vCPUs (AMD EPYC).", "r²SCAN relaxations and responses to fields and strains, for 2 phases, in our DFT code (95 atoms): 1,562 s on 16 vCPUs (AMD EPYC).", "the phases relaxed again in PBEsol, in our DFT code, with steps from PET-MAD (95 atoms): 365 s on 8 vCPUs (AMD EPYC).", "PBEsol relaxations and responses to fields and strains, for 3 phases, in our DFT code (95 atoms): 2,508 s on 16 vCPUs (AMD EPYC).", "the phases relaxed again in LDA, in our DFT code, with steps from PET-MAD (95 atoms): 171 s on 8 vCPUs (AMD EPYC).", "LDA relaxations and responses to fields and strains, for 3 phases, in our DFT code (95 atoms): 2,160 s on 16 vCPUs (AMD EPYC).", "HSE06 single points in our DFT code, with a search for lower electronic states (95 atoms): 32 s on one H100."]}